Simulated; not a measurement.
{"reaction": "Sr(OEt)2 → SrH(OEt) + MeCHO", "what": "β-Hydride elimination from OEt in diethoxostrontium, in the gas", "ligands": {"OEt": "ethoxo"}, "about": "Each species is calculated as one uncharged molecule in vacuum, in its lowest form found, whatever its form in a real solid, liquid or vapour. Molecules are chosen to fill series, and some have never been made.", "series": ["β-Hydride elimination from OEt in M(OEt)2, in the gas", "β-Hydride elimination from X in SrX2, in the gas"], "method": {"program": "The DFT code, in Gaussian basis sets, with all electrons and scalar relativity (X2C).", "structures": "Shapes, conformers and spins were searched with the learned potential OrbMol-v2. The lowest few of each spin were then relaxed in PBE0-D3(BJ), which also gave the harmonic vibrations. That used x2c-TZVPPall on C and H, and the energies' basis on other atoms.", "energies": "Single points on those structures, each with a search for lower electronic states, in x2c-TZVPPall (quadruple zeta from K on) with added diffuse functions, and with no counterpoise correction. Open shells are unrestricted, and so is a singlet where that lowers it. Each species has the spin that is lowest in ωB97M-V, which is the main method. ωB97M(2) is a double hybrid.", "CCSD(T)": "On restricted Hartree–Fock orbitals, in x2c-TZVPPall, plus MP2's change on going to x2c-QZVPPall with added diffuse functions. Hf to Hg instead have cc-pwCVTZ-PP and cc-pwCVQZ-PP, with core potentials. The valence is correlated, with any shells just under it, and the rest is frozen. It isn't extrapolated to a complete basis.", "thermal_terms": "An ideal gas at 1 bar, of rigid rotors with PBE0-D3(BJ)'s unscaled harmonic vibrations. The entropy of modes under about 100 cm⁻¹ is damped by Grimme's formula. Only one conformer counts, so entropies and free energies of floppy molecules are rough. All the methods share these terms, and the spin–orbit shift.", "charges_and_bond_orders": "Intrinsic charges and spin populations come from the DFT code's own form of intrinsic atomic orbitals, and bond orders are Wiberg–Mayer indices in similar orbitals.", "spin_orbit_coupling": "Its shift is that of self-consistent two-component PBE0, in a triple-zeta basis with spin–orbit core potentials on heavy atoms. A light degenerate radical has its first-order lowering instead, and a free F, Cl or Br atom has its hydride's shift plus that lowering (an atom's from the DFT code's built-in PBE atom)."}, "check_against_measurements": "This kind of step is unchecked, as the check had no such case. On 16 measured enthalpies of reductive elimination (of H2, CH4, SiH4 or a halogen, mostly from groups 13 and 14), ωB97M-V is off by a mean of 11 kJ/mol (3.7%), and passes the marks that were set beforehand.", "check_of_the_search": "Of 139 random reactions that were searched again, with 2.5 times the effort and other random starts, 0 of 263 species and 2 of 32 saddles came out over 4 kJ/mol lower. The largest fall in a barrier was 41 kJ/mol (13%). The reaction enthalpies moved by a mean of 0.1 kJ/mol (0.04%). That leaves out 1 whose repeat hadn't ended.", "products_less_reactants": {"enthalpy_at_298_K_kJ_per_mol": {"ωB97M-V": 216.3, "PBE0-D3(BJ)": 226.3, "r²SCAN-D4": 226.4, "ωB97M(2)": 222.5, "CCSD(T)": 226.8}, "agreement": "The 5 values agree on its sign. They span 10 kJ/mol, or 5% of ωB97M-V's.", "its_parts_kJ_per_mol": {"ωB97M-V electronic energy": 240.3, "spin–orbit shift": 0.0, "PBE0-D3(BJ) zero-point energy": -26.2, "heating to 298 K": 2.3}, "PBE0-D3(BJ)_entropy_at_298_K_J_per_mol_K": 171, "ωB97M-V_Gibbs_energy_at_1_bar_kJ_per_mol": {"298 K": 165, "500 K": 128, "700 K": 91}, "D3(BJ)_dispersion's_part_of_PBE0's_value_kJ_per_mol": 5.5}, "barrier": {"path": "One step, in the reactant's spin, in which a hydrogen moves from the ligand's β carbon to the centre, through a four-membered ring. No other mechanism was searched, and one may be faster.", "no_result": "In 48 tries the learned potential OrbMol-v2 found no saddle point that joins these reactants and products. That doesn't show that there is none."}, "species": [{"species": "Sr(OEt)2", "name": "diethoxostrontium", "formula": "C4H10O2Sr", "spin": "singlet", "starts_relaxed": {"by the learned potential": 32, "by DFT, until clearly higher": 3}, "in_PBE0-D3(BJ)": {"bonds_to_the_centre": [{"ligand": "OEt", "count": 2, "distances_Å": {"Sr–O": 2.152}, "bond_order": 0.33, "relaxed_force_constant_N_per_m": 199, "ligand's_intrinsic_charge_e": -0.96}], "angles_degrees": {"O–Sr–O": [139]}, "centre's_charge_e": {"intrinsic": 1.92, "Bader": 1.64}, "dipole_moment_D": 4.34, "highest_filled_level_eV": -6.19, "orbital_gap_eV": 4.85, "zero_point_energy_kJ_per_mol": 361.1, "entropy_at_298_K_J_per_mol_K": 450, "strongest_harmonic_infrared_bands_[cm⁻¹,km/mol]": [[358, 146], [1193, 568], [2929, 343], [2943, 148], [3106, 199]], "atoms_Å": "Sr 0.000 0.000 0.000; C 3.137 -2.515 1.365; C 2.284 -2.676 0.118; O 1.301 -1.714 0.025; H 2.515 -2.583 2.262; H 3.628 -1.539 1.367; H 3.910 -3.288 1.425; H 1.844 -3.688 0.125; H 2.948 -2.647 -0.763; C 1.365 3.663 1.638; C 0.432 3.463 0.455; O 0.139 2.134 0.235; H 2.308 3.137 1.471; H 1.587 4.722 1.798; H 0.912 3.266 2.550; H 0.899 3.917 -0.436; H -0.489 4.044 0.636"}}, {"species": "SrH(OEt)", "name": "ethoxohydridostrontium", "formula": "C2H6OSr", "spin": "singlet", "starts_relaxed": {"by the learned potential": 32, "by DFT, until clearly higher": 2}, "in_PBE0-D3(BJ)": {"bonds_to_the_centre": [{"ligand": "H", "count": 1, "distances_Å": {"Sr–H": 2.189}, "bond_order": 0.56, "relaxed_force_constant_N_per_m": 75, "ligand's_intrinsic_charge_e": -0.7}, {"ligand": "OEt", "count": 1, "distances_Å": {"Sr–O": 2.12}, "bond_order": 0.34, "relaxed_force_constant_N_per_m": 218, "ligand's_intrinsic_charge_e": -0.96}], "angles_degrees": {"H–Sr–O": [131]}, "centre's_charge_e": {"intrinsic": 1.67, "Bader": 1.57}, "dipole_moment_D": 5.23, "highest_filled_level_eV": -5.5, "orbital_gap_eV": 4.0, "zero_point_energy_kJ_per_mol": 189.1, "entropy_at_298_K_J_per_mol_K": 358, "strongest_harmonic_infrared_bands_[cm⁻¹,km/mol]": [[206, 324], [344, 105], [1164, 702], [1208, 130], [2946, 137]], "atoms_Å": "Sr 0.000 0.000 0.000; H -1.226 -0.903 -1.572; C 2.063 3.784 0.076; C 2.518 2.399 -0.351; O 1.556 1.436 -0.113; H 1.829 3.795 1.144; H 2.835 4.533 -0.113; H 1.163 4.074 -0.471; H 3.450 2.155 0.184; H 2.784 2.431 -1.420"}}, {"species": "MeCHO", "name": "acetaldehyde", "formula": "C2H4O", "smiles": "CC=O", "spin": "singlet"}], "run_times": ["search over shapes, conformers and spins, with the learned potential OrbMol-v2, 3 runs (7 to 17 atoms): 18 to 70 s each on 4 vCPUs (AMD EPYC).", "PBE0-D3(BJ) relaxations and vibrations, in the DFT code (17 atoms): 274 s on 8 vCPUs (AMD EPYC).", "single points in four functionals, with PBE0's charges and bond orders, in the DFT code (17 atoms): 122 s on 8 vCPUs (AMD EPYC).", "PBE0-D3(BJ) relaxations and vibrations, in the DFT code, 2 runs (7 to 10 atoms): 23 to 232 s each on 4 vCPUs (AMD EPYC, Intel Xeon).", "single points in four functionals, with PBE0's charges and bond orders, in the DFT code, 2 runs (7 to 10 atoms): 18 to 137 s each on 4 vCPUs (AMD EPYC).", "PBE0 single points without and with spin–orbit coupling, in the DFT code, 3 runs (7 to 17 atoms): 4 to 14 s each on 4 vCPUs (AMD EPYC).", "CCSD(T) in a triple-zeta basis, and MP2 in a quadruple-zeta one, in the DFT code, 2 runs (10 to 17 atoms): 54 to 527 s each on 16 vCPUs (AMD EPYC).", "CCSD(T) in a triple-zeta basis, and MP2 in a quadruple-zeta one, in the DFT code (7 atoms): 10 s on 4 vCPUs (AMD EPYC).", "search for the saddle point, with the learned potential OrbMol-v2 (17 atoms): 383 s on 4 vCPUs (AMD EPYC)."]}